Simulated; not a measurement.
{"formula": "Sc5CrRu6", "space_group": "Immm", "property": "Bader charges", "method": {"name": "r²SCAN, with Bader's analysis of the density", "program": "our DFT code", "known_error": "In our tests on over 100 crystals, our DFT code's and VASP's mean charges of an element differed by 0.01 e in the median, and by about 0.3 e at most, in perchlorates, where our DFT code's match a calculation with all the electrons."}, "notes": ["Sites are numbered by element in the order of the structure's list, and are given only where an element's atoms differ by 0.05 e or more.", "A Bader charge is not an oxidation state: in a salt it's usually smaller, and in an alloy it also counts how the atoms share the space.", "Our own script averages the atoms' charges, and gives any maximum of the density on a bond between two like atoms of a non-metal or metalloid to those atoms.", "Electrons between the atoms, as in an electride, count as an atom's unless the density has a maximum there.", "The remaining notes are on the crystal's structure and ground state.", "r²SCAN puts the magnetic metals Cr, Fe and Co too low in energy beside many of their compounds, so one that has been made can seem unstable, most of all where that element is among its competing phases.", "r²SCAN can give a metal moments that are too large, or that the real one lacks, and can choose the wrong order."], "structure": {"cell": {"a": 4.46, "b": 6.316, "c": 13.368}, "sites": [["Sc", "2a", 0, 0, 0], ["Sc", "4i", 0, 0, 0.3351], ["Sc", "4j", 0.5, 0, 0.1667], ["Cr", "2d", 0.5, 0, 0.5], ["Ru", "4h", 0, 0.2384, 0.5], ["Ru", "8l", 0, 0.2562, 0.1609]], "relaxed_in": "r²SCAN", "starting_structure": "a calculated one from the Alexandria database"}, "values": {"mean_charges_e": {"Sc": 1.48, "Cr": 0.72, "Ru": -1.35}, "charges_of_unlike_sites_e": {"Ru1": -1.26, "Ru2": -1.4}, "mean_basin_volumes_Å3": {"Sc": 9.8, "Cr": 11.3, "Ru": 21.3}}, "ground_state": {"method": "r²SCAN", "program": "our DFT code", "energy_above_hull_meV_per_atom": 26, "magnetic_order": "ferromagnetic"}, "run_times": {"this_property": ["Our DFT code, r²SCAN single point with Bader charges (12 atoms, 480 k-points, spin-polarised): 49 s on 16 vCPUs (AMD EPYC)."]}}